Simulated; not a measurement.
{"formula": "KIn3S5", "space_group": "C2/m", "property": "electric field gradients and quadrupole couplings", "method": {"name": "r²SCAN", "program": "dft", "known_error": "In our tests on 74 crystals, 83 quadrupole couplings of various elements lay typically 10% from the measured ones, and within 25% four times in five, though small ones can be far off."}, "notes": ["The gradients are for atoms at rest. Vzz is the tensor's principal value of largest size. A coupling is the size of eQVzz/h, for the isotope's tabulated quadrupole moment Q (Stone, IAEA, INDC(NDS)-0833, 2021). A site's number counts its element's sites in the structure's order.", "Spin–orbit coupling is left out, which can move the gradients at and beside In. In our tests it moved some heavy elements' by next to nothing, and Bi's in Bi₂Se₃ by over half.", "The remaining notes are on the crystal's structure and ground state.", "The gap in r²SCAN is typically 20 to 30% too narrow, by our tests."], "values": {"sites": {"K": {"Vzz_1e21_V_per_m2": -0.71, "asymmetry": 0.26, "isotope": "39K", "quadrupole_coupling_size_MHz": 1.04, "highest_NQR_line_MHz": 0.525}, "In1": {"Vzz_1e21_V_per_m2": -7.13, "asymmetry": 0.07, "Vzz_axis": "towards a neighbouring S", "isotope": "115In", "quadrupole_coupling_size_MHz": 133, "highest_NQR_line_MHz": 22.2}, "In2": {"Vzz_1e21_V_per_m2": 8.89, "asymmetry": 0.38, "Vzz_axis": "towards a neighbouring S", "isotope": "115In", "quadrupole_coupling_size_MHz": 166, "highest_NQR_line_MHz": 27.3}, "In3": {"Vzz_1e21_V_per_m2": 1.82, "asymmetry": 0.13, "Vzz_axis": "at 77° to its shortest bond (to S)", "isotope": "115In", "quadrupole_coupling_size_MHz": 34.1, "highest_NQR_line_MHz": 5.67}, "In4": {"Vzz_1e21_V_per_m2": -11.8, "asymmetry": 0.44, "Vzz_axis": "towards a neighbouring S", "isotope": "115In", "quadrupole_coupling_size_MHz": 220, "highest_NQR_line_MHz": 36.1}, "S1": {"Vzz_1e21_V_per_m2": -4.85, "asymmetry": 0.28, "isotope": "33S", "quadrupole_coupling_size_MHz": 8.15, "highest_NQR_line_MHz": 4.13}, "S2": {"Vzz_1e21_V_per_m2": -3.0, "asymmetry": 0.65, "isotope": "33S", "quadrupole_coupling_size_MHz": 5.04, "highest_NQR_line_MHz": 2.69}, "S3": {"Vzz_1e21_V_per_m2": -3.43, "asymmetry": 0.38, "isotope": "33S", "quadrupole_coupling_size_MHz": 5.76, "highest_NQR_line_MHz": 2.95}, "S4": {"Vzz_1e21_V_per_m2": 7.48, "asymmetry": 0.35, "isotope": "33S", "quadrupole_coupling_size_MHz": 12.5, "highest_NQR_line_MHz": 6.4}, "S5": {"Vzz_1e21_V_per_m2": -1.16, "asymmetry": 0.32, "isotope": "33S", "quadrupole_coupling_size_MHz": 1.94, "highest_NQR_line_MHz": 0.986}}}, "structure": {"cell": {"a": 20.631, "b": 3.86, "c": 12.977, "beta": 122.62}, "sites": [["K", "4i", 0.2449, 0, 0.3104], ["In", "2a", 0, 0, 0], ["In", "2c", 0, 0, 0.5], ["In", "4i", 0.3362, 0, 0.0966], ["In", "4i", 0.4538, 0, 0.6971], ["S", "4i", 0.0709, 0, 0.8881], ["S", "4i", 0.1163, 0, 0.4528], ["S", "4i", 0.2365, 0, 0.8689], ["S", "4i", 0.4107, 0, 0.8416], ["S", "4i", 0.4373, 0, 0.3438]], "relaxed_in": "r²SCAN", "starting_structure": "a calculated one from the Open Quantum Materials Database"}, "ground_state": {"method": "r²SCAN", "program": "dft", "energy_above_hull_meV_per_atom": 0, "magnetic_order": "none"}, "notes_on_the_results": {"notes": ["By Löwdin's projections, In1's p orbital along the axis of Vzz holds 0.53 electrons, and the two across it 0.50 each on average; In2's p orbital along the axis of Vzz holds 0.49 electrons, and the two across it 0.52 each on average; In4's p orbital along the axis of Vzz holds 0.54 electrons, and the two across it 0.49 each on average. These counts move charge from anions to cations, so they compare only between sites with like neighbours, and to about 0.03 electron. In our tests an imbalance of under 0.2 electron followed the gradient poorly."]}, "run_times": {"this_property": ["r²SCAN single point with electric field gradients (18 atoms, 120 k-points): 14 s on 16 vCPUs (Intel Xeon).", "r²SCAN single point (18 atoms, 120 k-points): 14 s on 16 vCPUs (Intel Xeon).", "Together these used 7.5 vCPU-minutes."]}}